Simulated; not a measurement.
{"formula": "K3CuF7", "space_group": "P4/mbm", "property": "magnetic moments under pressure", "method": {"name": "r²SCAN, from cells of slightly less and more volume with the shape and atoms relaxed, at 0 K", "program": "dft", "known_error": "In our tests of r²SCAN on three strongly magnetic metals, the net moment's fall with pressure was within 12% of the measured one in two of them, but three times too small in YFe₂, and in 29 crystals whose d ln m/d ln V was 1 or more, another meta-GGA found no magnetic order in half, and typically differed by a factor of two in the rest."}, "notes": ["The remaining notes are on the crystal's structure and ground state.", "Without a U, r²SCAN can turn an insulating oxide or halide with moments into a metal.", "r²SCAN can give a metal moments that are too large, or that the real one lacks, and can choose the wrong order."], "caution": "Some of these results are doubtful; see the notes after them.", "structure": {"cell": {"a": 7.608, "c": 5.705}, "sites": [["K", "2a", 0, 0, 0], ["K", "4h", 0.1816, 0.6816, 0.5], ["Cu", "2d", 0, 0.5, 0], ["F", "2b", 0, 0, 0.5], ["F", "4g", 0.164, 0.664, 0], ["F", "8k", 0.3803, 0.8803, 0.2341]], "relaxed_in": "r²SCAN", "starting_structure": "a calculated one from the Alexandria database"}, "values": {"log_moment_slope_with_log_volume": null, "hydrostatic_bulk_modulus_GPa": null}, "ground_state": {"method": "r²SCAN", "program": "dft", "energy_above_hull_meV_per_atom": 17, "magnetic_order": "ferrimagnetic", "kind_of_order_is_decided_in_this_method": false}, "notes_on_the_results": {"notes": ["The moments end in another state, even with no strain, so the numbers that follow may be far off, and don't count as results. With 2% less and more volume (steps of 0.02 in ln V), and the shape and atoms relaxed, in the same magnetic order, the pressure changes by +0.75 and −0.67 GPa, which is a bulk modulus of 35.5 GPa. Each 1% of volume changes a by 0.37% and c by 0.26%. The integral of the spin density's size, which is 0.13 μB per atom, changes by −0.14% when squeezed and by +0.07% when stretched, so d ln m/d ln V is 0.05. The net moment changes by −0.003 and +0.002 μB per formula unit.", "In this method a strain lowers the structure's energy, so it is mechanically unstable, and these results are for it with its symmetry kept.", "The remaining notes are on the crystal's structure and ground state.", "The magnetic order is undecided, since the lowest states are too close to rank with confidence.", "The ground state's Fermi level lies about 0.1 eV below a gap of about 0.7 eV, with 2 holes between them for every 22 atoms."]}, "run_times": {"this_property": ["r²SCAN relaxation in a fixed cell, 8 runs (22 atoms, 300 k-points, spin-polarised): from 35 s (3 steps) to 3.0 min (4 steps) on 16 vCPUs, summing to 8.8 min."]}}